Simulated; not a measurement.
{"formula": "MgCrBO4", "space_group": "Pnma", "property": "dielectric response", "method": {"name": "r²SCAN+U (U = 1 eV on Cr) finite displacements for the vibrations and the Born charges, by forces and Berry phases, and HSE06 perturbation theory for the electronic permittivity, at 0 K, in its magnetic order", "program": "dft", "known_error": "In our tests of this method on magnetic insulators in which HSE06 gave a value, most of them with a U, the electronic permittivity was typically 5% from the measured one (12 crystals, whose mean errors reached 10%), and the static one typically 7% (15, many measured at room temperature, whose mean errors reached 21%)."}, "notes": ["Perturbation theory here doesn't take r²SCAN with spin, so the electronic permittivity is HSE06's, on the same structure.", "The indices and the reflectance, at normal incidence, hold well below the gap and above the vibrations, and the polarisability is by Clausius and Mossotti's relation. A single permittivity is a mean over directions, and the single index and the reflectance follow from the mean electronic permittivity. The principal indices are listed lowest first, and the birefringence is their spread.", "Tensors have x along a and y in the plane of a and b, and a Born tensor is that of the atom at its site's listed position, with a row for each direction of the field. An element's sites are numbered in the structure's order.", "The listed frequencies are harmonic, at Γ and transverse, with each degenerate set given once. Stability away from Γ wasn't calculated.", "The remaining notes are on the crystal's structure and ground state.", "In our tests on oxides, the gap in r²SCAN with a U missed measured ones by 0.5 eV on average, and was about as often too wide as too narrow.", "r²SCAN+U can choose the wrong magnetic order, or give one to a crystal that really has none."], "values": {"static_permittivity": 7.81, "electronic_permittivity": 3.45, "ionic_permittivity": 4.36, "refractive_index": 1.86, "principal_refractive_indices": [1.766, 1.894, 1.909], "birefringence": 0.143, "reflectance_below_the_gap": 0.09, "electronic_polarisability_Å3_per_formula_unit": 6.83, "static_permittivity_tensor": [[7.07, 0, 0], [0, 8.05, 0], [0, 0, 8.3]], "electronic_permittivity_tensor": [[3.12, 0, 0], [0, 3.65, 0], [0, 0, 3.59]], "born_charges_e": [{"site": "Mg", "mean": 2.19, "tensor": [[2.63, 0, 0.23], [0, 2.0, 0], [-0.09, 0, 1.94]]}, {"site": "Cr", "mean": 2.84, "tensor": [[2.12, -0.48, 0.39], [-0.62, 3.42, -0.58], [0.26, -0.15, 2.96]]}, {"site": "B", "mean": 2.36, "tensor": [[1.52, 0, 0.1], [0, 2.27, 0], [-0.11, 0, 3.3]]}, {"site": "O1", "mean": -1.82, "tensor": [[-1.5, 0, -0.06], [0, -2.16, 0], [0.11, 0, -1.8]]}, {"site": "O2", "mean": -1.88, "tensor": [[-1.15, 0, -0.27], [0, -1.76, 0], [-0.38, 0, -2.75]]}, {"site": "O3", "mean": -1.84, "tensor": [[-1.81, 0.24, -0.2], [0.12, -1.89, -0.32], [-0.33, -0.17, -1.83]]}], "infrared_active_frequencies_cm-1": [138, 195, 226, 265, 275, 286, 295, 300, 323, 371, 386, 410, 414, 434, 452, 452, 460, 495, 510, 513, 539, 544, 565, 632, 633, 657, 713, 714, 795, 804, 853, 892, 915, 991, 993], "permittivity_that_each_adds": [0.03, 0.01, 0.01, 0.01, 0.01, 0.2, 0.12, 0.0, 0.08, 0.0, 0.25, 0.6, 0.24, 0.65, 0.01, 0.44, 0.09, 0.11, 0.06, 0.03, 0.01, 0.23, 0.04, 0.11, 0.08, 0.01, 0.04, 0.0, 0.07, 0.0, 0.1, 0.3, 0.09, 0.29, 0.01], "other_optical_frequencies_cm-1": [118, 208, 210, 232, 265, 277, 292, 294, 314, 315, 370, 372, 383, 384, 391, 403, 411, 413, 434, 441, 449, 460, 494, 495, 498, 534, 537, 540, 550, 559, 608, 612, 637, 683, 684, 755, 760, 764, 786, 848, 858, 921, 937, 970, 992, 1002], "highest_polar_longitudinal_frequency_cm-1": 1160}, "structure": {"cell": {"a": 9.939, "b": 5.792, "c": 4.424}, "sites": [["Mg", "4c", 0.2244, 0.25, 0.4886], ["Cr", "4a", 0, 0, 0], ["B", "4c", 0.4088, 0.25, 0.9162], ["O", "4c", 0.0509, 0.25, 0.7268], ["O", "4c", 0.4124, 0.25, 0.245], ["O", "8d", 0.1544, 0.5437, 0.2786]], "relaxed_in": "r²SCAN+U (U = 1 eV on Cr)", "starting_structure": "a guess, made by putting other elements into another crystal's structure, and relaxing or resizing it with learned potentials"}, "ground_state": {"method": "r²SCAN+U", "program": "dft", "energy_above_hull_meV_per_atom": 0, "magnetic_order": "antiferromagnetic"}, "notes_on_the_results": {"notes": ["Of the 4.36 that the ions add to the mean permittivity, 0.65 comes from the vibration at 434 cm⁻¹ (kinetic energy 50% O and 37% Cr), 0.60 from that at 410 cm⁻¹ (40% Cr, 40% O and 14% Mg) and 0.44 from that at 452 cm⁻¹ (59% O and 37% Cr). The lowest vibration that adds 0.1 or more is at 286 cm⁻¹ (42% Cr, 39% Mg and 17% O), and adds 0.20. The polar vibrations' mean frequency, weighted by what each adds and taken over inverse squares, is 454 cm⁻¹. That leaves out those under 286 cm⁻¹, which together add only 0.08.", "The lowest optical vibration's kinetic energy is 50% Cr and 40% O, and the highest one's 78% B and 22% O.", "The structure's symmetry forbids piezoelectricity.", "For comparison, the crystal was relaxed again and calculated wholly in PBEsol, with a U of 2.8 eV on Cr. Its volume there is 0.1% larger. Its gap on the k-mesh is then 3.21 eV. That gives a mean electronic permittivity of 3.89 and a static one of 8.18, with the lowest vibration at 114 cm⁻¹. That relaxation, and any run in PBEsol with phonons or Berry phases, count in this record's times, but not in its values."]}, "run_times": {"this_property": ["r²SCAN+U finite-difference Γ-point phonons with their ground state (28 atoms, 40 k-points, spin-polarised): 11 min on 16 vCPUs (Intel Xeon).", "r²SCAN+U single point with Berry-phase polarisation, 26 runs (28 atoms, 60 k-points, spin-polarised): 11 to 46 s each on 16 vCPUs (Intel Xeon), summing to 10 min.", "HSE06 single point (28 atoms, 12 k-points, spin-polarised): 36 s on 16 vCPUs (Intel Xeon).", "HSE06 DFPT permittivity and Born charges with their ground state (28 atoms, 12 k-points, further k-points of its own for the field's response, spin-polarised): 7.1 min on 16 vCPUs (Intel Xeon).", "PBEsol+U single point (28 atoms, 40 k-points, spin-polarised): 19 s on 4 vCPUs (AMD EPYC).", "PBEsol+U single point (28 atoms, 150 k-points, spin-polarised): 17 s on 16 vCPUs (AMD EPYC).", "PBEsol+U relaxation (28 atoms, 40 k-points, spin-polarised, 5 steps): 14 s on 16 vCPUs (AMD EPYC).", "PBEsol+U single point with band energies, 3 runs (28 atoms, 150 k-points, spin-polarised): from 18 s (bands at 17 k-points) to 35 s (bands at 109 k-points) on 16 vCPUs (AMD EPYC), summing to 73 s.", "PBEsol+U DFPT Γ-point phonons, permittivity and Born charges with their ground state (28 atoms, 40 k-points, further k-points of its own for the field's response, spin-polarised): 2.0 min on 16 vCPUs (Intel Xeon).", "Together these used 8.7 vCPU-hours."]}}